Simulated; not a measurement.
{"material": "amorphous Zr₀.₈Al₀.₂O₁.₁₆N₀.₅ on GaN", "family": "amorphous insulators on GaN and silicon carbide", "design": {"channel": "GaN", "host": "Zr", "guest": "Al", "share": 0.2, "nitrogen": 0.3}, "what": "one cell of amorphous Zr₀.₈Al₀.₂O₁.₁₆N₀.₅", "formula": "Al8Zr32N20O46", "method": "Quenched from the melt with the learned potential PET-MAD, which also gave the vibrations, and relaxed with its cell in r²SCAN (our DFT code). The gap with vibrations is from one snapshot, so its difference from the gap at rest is noisy. A gap is at Γ. It passes over one filled level for every 20 anions, and up to as many empty ones that are spread over fewer than ten atoms. The optical permittivity is from r²SCAN in VASP.", "check_against_measurements": {"summary": "Barriers for holes were compared with 18 photoemission values from three groups, mostly of simple oxides on GaN. A change of insulator within one group's values was 0.63 eV off, against 1.03 eV for predicting no change, but among the metal oxides alone it was hardly better than predicting no change. Barriers for electrons failed the same check (1.6 eV off, no better than no change), and oxynitrides, the interface's own dipole and the other properties are unchecked.", "properties": {"barrier for holes": {"bar": "missed, with an error in a change of 0.63 eV, where 0.5 was allowed and predicting no change gives 1.03", "least_change_taken_as_resolved": "0.65 eV"}}, "failed": {"barrier for electrons": "an error in a change of 1.63 eV, against a bar of 0.50 and 1.60 for predicting no change"}}, "known_limit": "Against 12 measured cases on GaN and SiC, ten of this method's conduction edges were within about 0.8 eV, as often high as low. MgO's was about 3 eV too low, and that of an oxide of Al and Ti 1.5 eV too high. So a change in the barrier for electrons between insulators was no better than predicting none.", "caveats": ["By our own rule, a cell is partly crystallised if its cations' strongest Bragg peak is over half a perfect crystal's. Glassy ones have 0.15 to 0.4 of it, and some lie between.", "The hybrid's gaps of these glasses can miss those of real films by about 2 eV either way. Silica's is 9.9 eV against a measured 8.9 (Afanas'ev and Stesmans, 2000), and MgO's barriers on GaN are 2.3 eV for holes and 0.1 for electrons, against a measured 1.2 and 2.8 (Supardan and colleagues, 2019)."], "quench_ps": 13.8, "partly_crystallised": false, "density_g_cm3": 5.076, "optical_permittivity_zz": 5.451, "gap_ev": {"r2scan": 2.787, "hse06": 3.546, "dielectric_dependent_pbe0": 3.781, "dielectric_dependent_pbe0_with_vibrations": 3.601}, "cations": {"Al": {"anions_around": 4.375, "median_bond_angstrom": 1.836}, "Zr": {"anions_around": 6.469, "median_bond_angstrom": 2.165}}, "largest_force_left_ev_angstrom": 0.038, "structure_from_learned_potential": {"lattice_angstrom": [[11.071, 0.0, 0.0], [0.0, 11.071, 0.0], [0.0, 0.0, 11.071]], "sites_fractional": [["Al", 0.6244, 0.1682, 0.7038], ["O", 0.0525, 0.3615, 0.0715], ["O", 0.4628, 0.0324, 0.991], ["Zr", 0.9499, 0.5303, 0.7262], ["Zr", 0.2766, 0.2853, 0.3629], ["O", 0.3984, 0.5801, 0.2498], ["N", 0.8137, 0.7919, 0.505], ["Zr", 0.5727, 0.1089, 0.3422], ["O", 0.2935, 0.7512, 0.696], ["O", 0.2173, 0.0648, 0.7], ["O", 0.7633, 0.909, 0.178], ["O", 0.3422, 0.2578, 0.1841], ["O", 0.2309, 0.924, 0.8956], ["N", 0.8673, 0.5265, 0.5653], ["Zr", 0.5885, 0.9152, 0.0947], ["Al", 0.9515, 0.811, 0.596], ["Zr", 0.0728, 0.2042, 0.6911], ["O", 0.3972, 0.4662, 0.7059], ["Al", 0.9808, 0.3428, 0.2336], ["Zr", 0.4932, 0.3379, 0.5838], ["N", 0.549, 0.7469, 0.7248], ["Al", 0.7147, 0.3225, 0.8843], ["Zr", 0.0826, 0.0268, 0.9663], ["Zr", 0.3478, 0.1069, 0.8407], ["O", 0.9896, 0.8619, 0.9035], ["O", 0.5749, 0.2761, 0.2569], ["O", 0.6532, 0.0963, 0.1475], ["Zr", 0.7215, 0.6394, 0.5813], ["N", 0.5732, 0.7596, 0.2225], ["O", 0.4111, 0.4114, 0.4282], ["N", 0.4542, 0.994, 0.2379], ["O", 0.4383, 0.9613, 0.7627], ["Zr", 0.3209, 0.088, 0.5566], ["Zr", 0.5071, 0.6277, 0.108], ["N", 0.6689, 0.0116, 0.6615], ["Zr", 0.1917, 0.751, 0.5369], ["O", 0.0392, 0.3759, 0.7201], ["N", 0.5129, 0.7759, 0.9896], ["N", 0.4464, 0.1862, 0.6908], ["Zr", 0.2194, 0.5724, 0.311], ["Al", 0.5399, 0.9065, 0.6528], ["O", 0.2931, 0.6097, 0.4968], ["Al", 0.6807, 0.3546, 0.1668], ["Zr", 0.928, 0.5072, 0.0216], ["Zr", 0.4554, 0.4177, 0.8739], ["Zr", 0.4907, 0.1893, 0.0889], ["O", 0.9808, 0.098, 0.8235], ["Zr", 0.8199, 0.0062, 0.8259], ["N", 0.9256, 0.1535, 0.5608], ["N", 0.1467, 0.4029, 0.3073], ["Zr", 0.6747, 0.7143, 0.882], ["Zr", 0.739, 0.7852, 0.3237], ["Zr", 0.4476, 0.8348, 0.3617], ["O", 0.1766, 0.195, 0.8819], ["Zr", 0.1193, 0.7548, 0.8338], ["O", 0.6218, 0.5028, 0.191], ["N", 0.2321, 0.0764, 0.362], ["O", 0.6, 0.3524, 0.776], ["O", 0.9179, 0.4932, 0.2036], ["O", 0.6462, 0.9416, 0.4], ["N", 0.0507, 0.7001, 0.6679], ["O", 0.8131, 0.6596, 0.0112], ["N", 0.5284, 0.6988, 0.4681], ["N", 0.0533, 0.5932, 0.9124], ["N", 0.8993, 0.7315, 0.2459], ["O", 0.8901, 0.364, 0.3868], ["N", 0.0774, 0.9026, 0.1412], ["O", 0.6713, 0.2605, 0.5696], ["O", 0.7918, 0.6492, 0.7544], ["Zr", 0.8898, 0.8259, 0.0671], ["N", 0.2603, 0.8148, 0.3393], ["O", 0.8372, 0.4235, 0.8867], ["Zr", 0.3922, 0.8173, 0.8604], ["Zr", 0.5431, 0.54, 0.3687], ["O", 0.9201, 0.979, 0.3465], ["O", 0.2002, 0.1067, 0.086], ["O", 0.8241, 0.2849, 0.1621], ["O", 0.432, 0.93, 0.5272], ["O", 0.8935, 0.9291, 0.6787], ["O", 0.7565, 0.1446, 0.3816], ["O", 0.9022, 0.0402, 0.0354], ["O", 0.2746, 0.6907, 0.9271], ["O", 0.067, 0.8911, 0.5022], ["O", 0.1571, 0.6239, 0.1533], ["Zr", 0.0529, 0.1052, 0.4197], ["Zr", 0.793, 0.994, 0.5221], ["O", 0.4474, 0.1897, 0.4522], ["N", 0.1819, 0.2241, 0.5275], ["O", 0.5607, 0.5526, 0.941], ["N", 0.3966, 0.2575, 0.9438], ["Zr", 0.0428, 0.8292, 0.3051], ["O", 0.0723, 0.6554, 0.4089], ["Zr", 0.2584, 0.9821, 0.2126], ["Zr", 0.2211, 0.2908, 0.0389], ["Zr", 0.8414, 0.0959, 0.1997], ["Al", 0.1942, 0.5808, 0.0079], ["N", 0.7312, 0.8819, 0.9377], ["O", 0.3004, 0.4635, 0.9974], ["O", 0.7273, 0.1717, 0.8324], ["O", 0.5836, 0.502, 0.5609], ["Al", 0.8164, 0.2607, 0.4847], ["O", 0.7277, 0.5964, 0.38], ["O", 0.0033, 0.1831, 0.2627], ["Zr", 0.9097, 0.5538, 0.3795], ["Zr", 0.4344, 0.6315, 0.6213], ["O", 0.6236, 0.3196, 0.0186]]}, "structure_after_r2scan": {"lattice_angstrom": [[10.933, -0.254, -0.05], [-0.254, 11.23, 0.12], [-0.05, 0.12, 11.067]], "sites_fractional": [["Al", 0.6253, 0.1702, 0.7022], ["O", 0.0583, 0.365, 0.0728], ["O", 0.4599, 0.0123, 0.9737], ["Zr", 0.9495, 0.5253, 0.7303], ["Zr", 0.2783, 0.2902, 0.3639], ["O", 0.391, 0.5804, 0.2515], ["N", 0.8136, 0.7955, 0.5077], ["Zr", 0.5608, 0.1022, 0.3642], ["O", 0.2932, 0.753, 0.6942], ["O", 0.2084, 0.0731, 0.7028], ["O", 0.7634, 0.9129, 0.1798], ["O", 0.3391, 0.2589, 0.1876], ["O", 0.23, 0.9242, 0.8917], ["N", 0.8677, 0.5318, 0.5651], ["Zr", 0.5943, 0.9124, 0.0877], ["Al", 0.9525, 0.817, 0.6016], ["Zr", 0.0707, 0.2074, 0.6879], ["O", 0.4014, 0.4626, 0.7151], ["Al", 0.982, 0.3469, 0.2354], ["Zr", 0.4952, 0.3427, 0.5918], ["N", 0.5467, 0.7582, 0.7288], ["Al", 0.7199, 0.3202, 0.8861], ["Zr", 0.0854, 0.0245, 0.9646], ["Zr", 0.3426, 0.1052, 0.8407], ["O", 0.9959, 0.8569, 0.9114], ["O", 0.5761, 0.2473, 0.2474], ["O", 0.6623, 0.0944, 0.102], ["Zr", 0.7256, 0.6389, 0.5851], ["N", 0.5718, 0.754, 0.226], ["O", 0.4156, 0.4122, 0.4315], ["N", 0.4603, 0.0008, 0.2309], ["O", 0.4184, 0.9642, 0.738], ["Zr", 0.3189, 0.0866, 0.5613], ["Zr", 0.5058, 0.6216, 0.1085], ["N", 0.6671, 0.0181, 0.6595], ["Zr", 0.1878, 0.7419, 0.5394], ["O", 0.0358, 0.376, 0.7127], ["N", 0.5178, 0.7699, 0.9914], ["N", 0.4477, 0.189, 0.6956], ["Zr", 0.2113, 0.5759, 0.3054], ["Al", 0.534, 0.9115, 0.6458], ["O", 0.2841, 0.6027, 0.506], ["Al", 0.6744, 0.3513, 0.1668], ["Zr", 0.9366, 0.51, 0.0237], ["Zr", 0.4684, 0.4097, 0.8817], ["Zr", 0.4888, 0.1686, 0.0914], ["O", 0.9801, 0.0939, 0.8213], ["Zr", 0.8141, 0.0097, 0.8234], ["N", 0.9242, 0.1522, 0.5576], ["N", 0.1476, 0.4043, 0.3116], ["Zr", 0.6751, 0.7116, 0.8816], ["Zr", 0.7401, 0.7903, 0.3265], ["Zr", 0.4498, 0.8326, 0.3589], ["O", 0.173, 0.1981, 0.8838], ["Zr", 0.1218, 0.7564, 0.8344], ["O", 0.6109, 0.4914, 0.2002], ["N", 0.2293, 0.0752, 0.3644], ["O", 0.6086, 0.3566, 0.7747], ["O", 0.9237, 0.4957, 0.2049], ["O", 0.6464, 0.9367, 0.3994], ["N", 0.0461, 0.7038, 0.6707], ["O", 0.8233, 0.6605, 0.0101], ["N", 0.5156, 0.7038, 0.475], ["N", 0.0612, 0.5882, 0.9031], ["N", 0.8967, 0.734, 0.2469], ["O", 0.8841, 0.3655, 0.3864], ["N", 0.0789, 0.9068, 0.1499], ["O", 0.6715, 0.2654, 0.5682], ["O", 0.7886, 0.6396, 0.7582], ["Zr", 0.8897, 0.8271, 0.0697], ["N", 0.2592, 0.8132, 0.3401], ["O", 0.8452, 0.4237, 0.888], ["Zr", 0.399, 0.8308, 0.8656], ["Zr", 0.5362, 0.5502, 0.3738], ["O", 0.9166, 0.9795, 0.35], ["O", 0.2241, 0.0977, 0.0738], ["O", 0.8209, 0.2887, 0.1609], ["O", 0.4451, 0.953, 0.5076], ["O", 0.8885, 0.9276, 0.6823], ["O", 0.7496, 0.1412, 0.3824], ["O", 0.9109, 0.0422, 0.039], ["O", 0.2815, 0.6962, 0.9263], ["O", 0.0718, 0.8904, 0.5062], ["O", 0.1556, 0.6126, 0.1404], ["Zr", 0.0515, 0.1061, 0.4173], ["Zr", 0.7929, 0.9923, 0.5231], ["O", 0.4425, 0.1976, 0.4588], ["N", 0.1832, 0.2226, 0.5258], ["O", 0.5688, 0.5537, 0.9457], ["N", 0.3993, 0.25, 0.949], ["Zr", 0.0396, 0.8326, 0.3135], ["O", 0.067, 0.6531, 0.4054], ["Zr", 0.257, 0.9828, 0.217], ["Zr", 0.2258, 0.2895, 0.0401], ["Zr", 0.8348, 0.1004, 0.1907], ["Al", 0.2034, 0.5751, 0.9978], ["N", 0.7357, 0.8794, 0.9397], ["O", 0.3108, 0.4629, 0.9947], ["O", 0.7288, 0.1743, 0.831], ["O", 0.58, 0.5118, 0.567], ["Al", 0.8139, 0.2568, 0.4825], ["O", 0.7225, 0.6025, 0.3837], ["O", 0.0004, 0.1884, 0.2624], ["Zr", 0.9012, 0.5533, 0.3785], ["Zr", 0.4285, 0.6308, 0.6314], ["O", 0.6218, 0.3243, 0.0153]]}, "run_times": ["r²SCAN and HSE06 on the channel's crystal in our DFT code (4 atoms): 11 s on 16 vCPUs (Intel Xeon).", "melt, quench and vibrations of the glass with PET-MAD, 6 runs (106 atoms): 1,608 to 2,401 s each on 4 vCPUs (AMD EPYC).", "r²SCAN relaxation of the glass in our DFT code, 6 runs (106 atoms): 167 to 1,464 s each on 16 vCPUs (Intel Xeon).", "levels of the glass in our DFT code, once with HSE06 and twice with dielectric-dependent PBE0, 6 runs (106 atoms): 333 to 1,215 s each on 16 vCPUs (Intel Xeon).", "melt and quench of the insulator on the channel with PET-MAD, 10 runs (282 atoms): 1,155 to 1,513 s each on 16 vCPUs (AMD EPYC).", "r²SCAN relaxation of the stack in our DFT code, 10 runs (372 atoms): 300 to 682 s each on 16 vCPUs (Intel Xeon)."]}